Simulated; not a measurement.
{"formula": "RhIrBi6", "space_group": "P-1", "property": "optical response and colour of a metal", "method": {"name": "r²SCAN+rVV10", "program": "dft", "known_error": "In our tests on 21 metals, its reflectance near 633 nm missed the measured one by 4 percentage points in the median, but by 19 to 28 in copper, TiN and AuAl₂, and in an earlier test by 38 in VN."}, "notes": ["The spectrum is that of independent particles, without local fields or spin–orbit coupling. The free electrons' damping isn't calculated, but taken as 0.1 eV. The transitions between bands are smeared by 0.1 eV, and their lifetimes, which would smooth peaks and dips, are left out.", "A reflectance is a flat surface's at normal incidence, and the colour is that of its mirror reflection in daylight. They and ε are means over polarisations. The film is free-standing and has that mean ε, and the sunlight is AM1.5G. The sphere is far smaller than the wavelength, and a value for a range is a mean over photon energy.", "The lowest plasmon is taken as the first energy at which ε₁ rises through zero with an ε₂ under 2, or under 5 if that zero is sharp. The strongest peak of energy loss can lie far higher. Over 8 eV ε₁ often grazes zero, so the plasmon can be many eV wide, and another zero could have counted. Its energy hasn't been tested against measurement."], "caution": "The crystal's structure or ground state is in some doubt; see the notes after the results.", "values": {"unscreened_plasma_energy_of_free_electrons_eV": 3.11, "least_unscreened_plasma_energy_over_polarisations_eV": 2.68, "polarisation_of_plasmon_and_onset": "in the direction in which the crystal conducts best", "lowest_plasmon_eV": 15.38, "interband_onset_eV": null, "reflectance_percent": {"450 nm": 59, "550 nm": 61, "633 nm": 61, "650 nm": 61}, "permittivity_at_633_nm": {"ε1": -1.6, "ε2": 32}, "interband_ε2": {"0.5 eV": 61, "0.75 eV": 47, "1 eV": 46, "1.25 eV": 40, "1.5 eV": 36, "2 eV": 31, "3 eV": 18, "5 eV": 6.9}, "plasmonic_quality_−ε1/ε2_at_633_nm": 0.05, "colour_CIELAB": {"L*": 82, "a*": 0, "b*": 2, "C*": 2}, "sunlight_absorbed_by_an_opaque_piece_percent": 38, "daylight_through_a_10_nm_film_percent": 15, "width_of_hyperbolic_range_eV": 0.0, "absorption_of_a_small_sphere_in_water_um2_per_um3": {"400 to 700 nm": 12, "700 to 1350 nm": 3.5}, "mean_interband_ε2_from_800_to_2500_nm": 45}, "structure": {"cell": {"a": 5.679, "b": 6.627, "c": 6.957, "alpha": 72.22, "beta": 67.17, "gamma": 65.51}, "sites": [["Rh", "1a", 0, 0, 0], ["Ir", "1h", 0.5, 0.5, 0.5], ["Bi", "2i", 0.064, 0.4025, 0.8058], ["Bi", "2i", 0.2297, 0.9138, 0.3118], ["Bi", "2i", 0.4905, 0.7335, 0.7696]], "relaxed_in": "r²SCAN+rVV10", "starting_structure": "a calculated one from the Alexandria database"}, "ground_state": {"method": "r²SCAN+rVV10", "program": "dft", "energy_above_hull_meV_per_atom": 102, "magnetic_order": "none"}, "notes_on_the_results": {"notes": ["The free electrons' plasma energy is 3.11 eV (3.7 at 27° from a, 2.9 at 20° from c and 2.7 at 35° from b). The plasmon is given for light polarised in the direction in which the crystal conducts best. That polarisation's ε₁ first rises through zero at 0.58 eV, but with an ε₂ of 72 that is too damped to count as a plasmon. The lowest zero that is sharp, or has little loss, is the plasmon at 15.38 eV.", "For light polarised in the direction in which the crystal conducts best, the ε₂ of the transitions between bands is already over 1 at 0.3 eV, the lowest energy that is looked at, so no onset is given. A clear window, in which it stays under 1 just above the plasmon, is looked for only where the plasmon lies under 5 eV.", "At 633 nm, by axis, ε is −4.5 + 31i at 31° from b, −2.0 + 33i at 37° from a and 1.9 + 30i at 12° from c. Depending on the polarisation, the reflectance runs from 58 to 64%, a contrast of 6 points.", "The absorption of a small sphere of it in water has no strong, clear peak between 0.5 and 5 eV, but rises to 73 μm² per μm³ by 5 eV. The sphere's plasmon needs ε₁ near −3.5 and a small ε₂.", "From 1.08 eV to 2.24 eV, ε₁ is negative for one polarisation and positive for another, and that is the widest of several such stretches. But to count as hyperbolic it has to be larger in size than ε₂ in both, and no such range is 0.05 eV wide. Within that stretch it comes nearest at 1.44 eV, where ε is −5.4 + 38i at 23° from a and 14 + 40i at 31° from b.", "The remaining notes are on the crystal's structure and ground state.", "The crystal lies 102 meV per atom above another structure of this formula, one from Alexandria in space group C2/m."]}, "run_times": {"this_property": ["r²SCAN+rVV10 single point with independent-particle optics (8 atoms, 288 k-points, 133 bands, k·p interpolation between the k-points): 1.8 min on 16 vCPUs (Intel Xeon)."]}}